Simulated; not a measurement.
{"formula": "Nd4B4O11F2", "space_group": "C2/c", "property": "band gap", "method": {"name": "HSE06, without phonons or spin–orbit coupling", "program": "our DFT code", "known_error": "In our tests on 19 crystals other than halides to which it gave over 6 eV, HSE06 missed the measured gap, mostly an edge of absorption, by 0.65 eV on average, and was usually too narrow."}, "notes": ["HSE06's band edges were sought on its k-mesh, at points where the ground state's bands lie at or near their edges, and where its own levels pointed to a narrower gap. So a place that symmetry doesn't fix is usually taken from those bands, and is only rough.", "Real 4f levels can lie within the gap, and absorb light below it.", "Coordinates of k are in the reciprocal axes of the conventional cell.", "The remaining notes are on the crystal's structure and ground state.", "Nd is calculated as trivalent, with its 4f electrons held in the core, so their moment and levels are left out. Its PAW file is pslibrary's, regenerated with an added f projector that was set by agreement with VASP."], "values": {"band_gap_eV": 6.84, "gap_type": "indirect", "valence_top_at": "near k = (1, 0.07, −0.08)", "conduction_bottom_at": "near k = (0.32, 0.27, −0.17)", "least_direct_gap_eV": 6.97, "least_direct_gap_at": "near k = (0.55, 0, −0.44)"}, "structure": {"cell": {"a": 13.885, "b": 4.706, "c": 13.971, "beta": 91.07}, "sites": [["Nd", "8f", 0.0583, 0.0262, 0.3707], ["Nd", "8f", 0.2211, 0.0228, 0.1283], ["B", "8f", 0.0925, 0.4818, 0.215], ["B", "8f", 0.0944, 0.4503, 0.5271], ["O", "4e", 0, 0.358, 0.25], ["O", "8f", 0.0804, 0.164, 0.5371], ["O", "8f", 0.0876, 0.376, 0.1073], ["O", "8f", 0.0997, 0.2206, 0.7253], ["O", "8f", 0.1125, 0.444, 0.9383], ["O", "8f", 0.171, 0.3192, 0.2574], ["F", "8f", 0.23, 0.0217, 0.4244]], "relaxed_in": "r²SCAN", "starting_structure": "a calculated one from the Materials Project"}, "ground_state": {"method": "r²SCAN", "program": "our DFT code", "energy_above_hull_meV_per_atom": 0, "band_gap_eV": 5.73, "magnetic_order_without_4f_moments": "none"}, "run_times": {"this_property": ["Our DFT code, HSE06 single point with band energies (42 atoms, 15 k-points, bands at 10 k-points): 11 min on 16 vCPUs (AMD EPYC)."]}}